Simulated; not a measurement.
{"formula": "Y3Co2Zn4", "space_group": "C2/m", "property": "magnetic ordering temperature, exchange couplings and magnons", "method": {"name": "r²SCAN linear response, with a classical Monte Carlo", "program": "The DFT code and UppASD 6.0.2"}, "notes": ["The spins are turned slightly, with all the electrons free to relax, and the energy is mapped on E = −Σ J e·e over pairs of unit vectors, so a positive J favours parallel spins.", "The Curie–Weiss temperature is much rougher than an ordering temperature, and can have the wrong sign where couplings compete.", "A coupling's neighbours are the number of such pairs that an atom of its first site has, on average.", "The remaining notes are on the crystal's structure and ground state.", "r²SCAN puts the magnetic metals Cr, Fe and Co too low in energy beside many of their compounds, so one that has been made can seem unstable, most of all where that element is among its competing phases.", "r²SCAN can give a metal moments that are too large, or that the real one lacks, and can choose the wrong order."], "caution": "Some of these results are doubtful; see the notes after them.", "structure": {"cell": {"a": 10.603, "b": 4.167, "c": 8.398, "beta": 110.76}, "sites": [["Y", "2a", 0, 0, 0], ["Y", "4i", 0.3235, 0, 0.3421], ["Co", "4i", 0.3931, 0, 0.7283], ["Zn", "4i", 0.0495, 0, 0.3832], ["Zn", "4i", 0.2838, 0, 0.9454]], "relaxed_in": "r²SCAN", "starting_structure": "a calculated one from the Alexandria database"}, "values": {"neel_temperature_K": 462, "mean_field_temperature_K": 561, "curie_weiss_temperature_K": -140, "model_keeps_the_order": true, "magnon_bandwidth_meV": 355, "fastest_magnon_speed_km_per_s": 130, "slowest_magnon_speed_km_per_s": 86, "mean_spins_with_what_they_induce_μB": {"Co": 1.07}, "chief_couplings": [{"pair": "Co–Co", "distance_Å": 4.17, "neighbours": 2, "spins": "parallel", "J_meV": 19.4}, {"pair": "Co–Co", "distance_Å": 4.32, "neighbours": 1, "spins": "opposed", "J_meV": -10.7}, {"pair": "Co–Co", "distance_Å": 4.47, "neighbours": 2, "spins": "opposed", "J_meV": -11.2}, {"pair": "Co–Co", "distance_Å": 5.1, "neighbours": 1, "spins": "opposed", "J_meV": -20.5}, {"pair": "Co–Co", "distance_Å": 6.59, "neighbours": 2, "spins": "opposed", "J_meV": -5.5}, {"pair": "Co–Co", "distance_Å": 6.65, "neighbours": 2, "spins": "opposed", "J_meV": -5.1}]}, "ground_state": {"method": "r²SCAN", "program": "dft", "energy_above_hull_meV_per_atom": 116, "magnetic_order": "antiferromagnetic"}, "notes_on_the_results": {"notes": ["In this calculation it is a metal.", "All of one atom's couplings add up to: Co +145 meV. In such a sum each counts as positive where it favours this order. The model fades them out between 12 and 24 Å, and each sum is of the faded ones, though the chief couplings are given whole. In the model, parallel spins lie 91 meV per spin above this order, with the structure held.", "In the model this order is stable against every small turn, so no spiral, canting or other order lies lower.", "Moments this small change their size as they turn, which the model leaves out, so the temperatures may be wrong by a factor of two or more.", "The magnons are from linear spin-wave theory without anisotropy. The higher magnons would be broadened by the electrons' spin flips. The model holds these small moments at a fixed size, so its magnons may be far off.", "The response is on a k-mesh of 648 points, with a smearing of 0.1 eV.", "A metal's distant couplings converge slowly. In our test on 142 metals of up to 16 atoms, by the force theorem, a k-mesh 1.5 times as fine, with the couplings faded out by 36 Å, changed the mean-field temperature by a median 1%. It changed those stiffnesses and magnon speeds that we would give as values by a median 3%, and one in ten by over 14%, and it reversed the order's stability against small turns in 9 of the metals."]}, "run_times": {"this_property": ["r²SCAN single point (9 atoms, 100 k-points, spin-polarised, light settings): 32 s on 4 vCPUs (Intel Xeon).", "r²SCAN single point with exchange couplings (9 atoms, 648 k-points, spin-polarised): 16 min on 16 vCPUs (Intel Xeon).", "UppASD, classical Heisenberg Monte Carlo temperature scan with the model's ground state and spin waves (2 spins and 666 couplings per cell, supercells of some thousands of spins): 6.0 min on 2 vCPUs (AMD EPYC).", "Together these used 4.5 vCPU-hours."]}}